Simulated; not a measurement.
{"formula": "CdS0.75Se0.25", "space_group": "P6_3mc", "property": "random alloy", "of": {"alloy": "CdS1-xSex", "x": 0.25}, "method": {"name": "r²SCAN+rVV10 on a special quasirandom cell of 88 atoms, at 0 K and without the entropy of mixing; the gap is HSE06's without spin–orbit coupling, self-consistent on one k-point, plus what a dense mesh adds in the end members, and with degenerate band edges averaged", "program": "The DFT code, and icet 4.0 for the arrangement", "known_error": "In our tests on 14 alloys of tetrahedral semiconductors, the gap (with spin–orbit coupling, where that was calculated) was on average 0.2 eV narrower than the measured one (mostly at low temperature); outside the nitrides the bowing was on average 0.1 eV off, and usually too small; and six alloys' interaction parameters lay on average 0.03 eV from those fitted to phase diagrams, usually above."}, "notes": ["The distances are means over each shared site's 4 nearest atoms.", "The formation energy is relative to hcp Cd, trigonal Se and orthorhombic S₈."], "caution": "Some of these results are doubtful; see the notes after them.", "values": {"band_gap_eV": 2.02, "band_gap_with_spin_orbit_eV": 1.97, "gap_type": "direct", "valence_top_at": "Γ", "conduction_bottom_at": "Γ", "bowing_at_this_x_eV": 0.24, "bowing_with_spin_orbit_eV": 0.36, "end_members_gaps_in_this_structure_eV": {"CdS": 2.23, "CdSe": 1.58}, "mixing_energy_meV_per_atom": 3.0, "interaction_parameter_eV_per_shared_site": 0.032, "formation_energy_eV_per_atom": -0.768, "density_g_per_cm3": 5.02, "volume_Å3_per_atom": 25.83, "volume_above_vegards_law_percent": -0.1, "mean_nearest_neighbour_distances_Å": {"Cd–S": 2.54, "Cd–Se": 2.63}}, "structure": {"cell": {"a": 4.186, "c": 6.811}, "sites": [["Cd", "2b", "1/3", "2/3", 0], [{"S": 0.75, "Se": 0.25}, "2b", "1/3", "2/3", 0.3765]], "relaxed_in": "r²SCAN+rVV10", "starting_structure": "one between the relaxed CdS and CdSe, both begun in the structure of CdS, which is a measured one from the Crystallography Open Database"}, "ground_state": {"method": "r²SCAN+rVV10", "program": "dft", "energy_above_hull_meV_per_atom": 3}, "notes_on_the_results": {"notes": ["The gap with spin–orbit coupling is HSE06's, less the 0.05 eV that the coupling takes from r²SCAN+rVV10's gap in this cell.", "The structure is the supercell's average, in CdS's symmetry, and the atoms lie up to 0.14 Å from its sites. A learned potential took the relaxation's first steps, and DFT finished it.", "Another structure of this formula, one from Alexandria in space group Pmn2_1, lies 1 meV per atom below the crystal, which counts as a tie, and has nearly the same volume."]}, "run_times": {"this_property": ["r²SCAN+rVV10 single point, 6 runs (4 atoms): from 6 s (486 k-points) to 24 s (176 k-points) on 4 vCPUs, summing to 82 s.", "r²SCAN+rVV10 relaxation, 2 runs (4 atoms, 4 steps): 13 s (108 k-points) and 16 s (144 k-points) on 4 vCPUs.", "r²SCAN+rVV10 relaxation (88 atoms, 2×2×2 k-mesh, 4 steps): 8.6 min on 16 vCPUs (AMD EPYC).", "r²SCAN+rVV10 single point with band energies, 6 runs (4 atoms): from 4 s (108 k-points, bands at 3 k-points) to 14 s (22 k-points, bands at 1 k-point) on 4 vCPUs, summing to 53 s.", "r²SCAN+rVV10 single point with band energies (88 atoms, 1 k-point, bands at 1 k-point): 95 s on 16 vCPUs (AMD EPYC).", "The learned potential PET-MAD, first guess at the structure, which DFT may not use (4 atoms): 13 s on 4 vCPUs (AMD EPYC).", "The learned potential PET-MAD, relaxations of the shaken end members, with the choice of their supercell (88 atoms): 45 s on 4 vCPUs (AMD EPYC).", "HSE06 single point with band energies, 4 runs (4 atoms, bands at 1 k-point): from 12 s (144 k-points) to 32 s (22 k-points) on 16 vCPUs (AMD EPYC), summing to 75 s.", "icet and the learned potential PET-MAD, search for a special quasirandom structure, and its relaxation to start DFT from (88 atoms): 37 s on 4 vCPUs (AMD EPYC).", "r²SCAN+rVV10+SOC single point with band energies, 2 runs (4 atoms, 22 k-points, bands at 1 k-point): 29 to 38 s each on 4 vCPUs (Intel Xeon).", "r²SCAN+rVV10+SOC single point with band energies (88 atoms, 1 k-point, bands at 1 k-point): 78 min on 16 vCPUs (Intel Xeon).", "HSE06 single point with unfolded bands (88 atoms, 1 k-point, bands at 1 k-point): 7.3 min on 32 vCPUs (AMD EPYC).", "Together these used 28 vCPU-hours.", "Its runs, timed or not, include those on its pure end members."]}}